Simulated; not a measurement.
{"formula": "Y3ZrIr4", "space_group": "P4/mmm", "property": "Mössbauer parameters", "of": {"nucleus": "193Ir"}, "method": {"name": "r²SCAN", "program": "dft", "known_error": "These runs use's own PAW data, which differ from the ground state's."}, "notes": ["Spin–orbit coupling is left out, which can move the gradients at and beside Ir. In our tests it moved some heavy elements' by next to nothing, and Bi's in Bi₂Se₃ by over half."], "values": {"sites": {"Ir1": {"isomer_shift_mm_per_s": 1.43, "quadrupole_splitting_mm_per_s": 1.78, "Vzz_1e21_V_per_m2": 11.5, "asymmetry": 0, "Vzz_axis": "along c"}, "Ir2": {"isomer_shift_mm_per_s": 1.35, "quadrupole_splitting_mm_per_s": -0.75, "Vzz_1e21_V_per_m2": -4.83, "asymmetry": 0, "Vzz_axis": "along c (towards a neighbouring Ir)"}}, "mean_isomer_shift_mm_per_s": 1.39}, "structure": {"cell": {"a": 3.317, "c": 14.146}, "sites": [["Y", "1a", 0, 0, 0], ["Y", "2g", 0, 0, 0.2526], ["Zr", "1b", 0, 0, 0.5], ["Ir", "2h", 0.5, 0.5, 0.1283], ["Ir", "2h", 0.5, 0.5, 0.3906]], "relaxed_in": "r²SCAN", "starting_structure": "a calculated one from the Alexandria database"}, "ground_state": {"method": "r²SCAN", "program": "dft", "energy_above_hull_meV_per_atom": 24, "magnetic_order": "none"}, "notes_on_the_results": {"notes": ["The parameters are for atoms at rest. Velocities are for the γ ray of 73 keV. The splitting has the sign of eQVzz, for the ground level's tabulated quadrupole moment Q of +751 mb (Stone, IAEA, INDC(NDS)-0833, 2021). A site's number counts its element's sites in the structure's order.", "By Löwdin's projections in the DFT code, Ir1's d orbitals hold 8.13 electrons, and dxy + dx²−y² − (dxz + dyz)/2 − dz² is −0.09, with z along the axis of Vzz; Ir2's d orbitals hold 8.10 electrons, and dxy + dx²−y² − (dxz + dyz)/2 − dz² is −0.06, with z along the axis of Vzz. These counts move charge from anions to cations, so they compare only between sites with like neighbours, and to about 0.03 electron. A positive imbalance makes Vzz more positive, but uneven p orbitals, which aren't counted, often outweigh it.", "The isomer shift is against Ir metal, from the density at the nucleus by a straight line that is fitted to the measured shifts of 7 sites. So few sites make the known error itself unsure, and five of them are complex ions, which we calculated in salts of our own choice."]}, "run_times": {"this_property": ["r²SCAN single point with electric field gradients (8 atoms, 2,592 k-points): 74 s on 4 vCPUs (Intel Xeon).", "r²SCAN single point with electric field gradients on a coarser k-mesh as a check (8 atoms, 1,176 k-points): 57 s on 4 vCPUs (Intel Xeon).", "r²SCAN single point (8 atoms, 576 k-points): 20 s on 4 vCPUs (AMD EPYC).", "Together these used 10 vCPU-minutes."]}}